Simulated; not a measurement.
{"formula": "Sr3Cr2HfO9", "space_group": "C2", "property": "dielectric response", "method": {"name": "r²SCAN+U (U = 1 eV on Cr) finite displacements for the vibrations and the Born charges, by forces and Berry phases, and HSE06 perturbation theory for the electronic permittivity, at 0 K, in its magnetic order and averaged over that order's domains", "program": "dft", "known_error": "In our tests of this method on magnetic insulators in which HSE06 gave a value, most of them with a U, the electronic permittivity was typically 5% from the measured one (12 crystals, whose mean errors reached 10%), and the static one typically 7% (15, many measured at room temperature, whose mean errors reached 21%)."}, "notes": ["Perturbation theory here doesn't take r²SCAN with spin, so the electronic permittivity is HSE06's, on the same structure.", "The indices and the reflectance, at normal incidence, hold well below the gap and above the vibrations, and the polarisability is by Clausius and Mossotti's relation. A single permittivity is a mean over directions, and the single index and the reflectance follow from the mean electronic permittivity. The principal indices are listed lowest first, and the birefringence is their spread.", "Tensors have x along a and y in the plane of a and b, and a Born tensor is that of the atom at its site's listed position, with a row for each direction of the field. An element's sites are numbered in the structure's order.", "The listed frequencies are harmonic, at Γ and transverse, with each degenerate set given once. Stability away from Γ wasn't calculated.", "The static permittivity is for a cell that keeps its shape, so it leaves out any part from a piezoelectric strain.", "The values leave out spin–orbit coupling.", "The remaining notes are on the crystal's structure and ground state.", "r²SCAN+U can choose the wrong magnetic order, or give one to a crystal that really has none.", "With a U, an order of the d orbitals can distort a crystal far more than it really does."], "caution": "Some of these results are doubtful; see the notes after them.", "values": {"static_permittivity": 39.7, "electronic_permittivity": 5.35, "ionic_permittivity": 34.4, "refractive_index": 2.31, "principal_refractive_indices": [2.258, 2.265, 2.413], "birefringence": 0.155, "reflectance_below_the_gap": 0.157, "electronic_polarisability_Å3_per_formula_unit": 25.5, "static_permittivity_tensor": [[49.8, 0, 7.9], [0, 33.0, 0], [7.9, 0, 36.4]], "electronic_permittivity_tensor": [[5.62, 0, 0.32], [0, 5.1, 0], [0.32, 0, 5.33]], "born_charges_e": [{"site": "Sr1", "mean": 2.48, "tensor": [[2.71, 0, -0.26], [0, 2.62, 0], [0.09, 0, 2.11]]}, {"site": "Sr2", "mean": 2.57, "tensor": [[2.48, 0.1, 0.12], [0.06, 2.49, 0.22], [-0.02, -0.13, 2.74]]}, {"site": "Cr", "mean": 5.98, "tensor": [[6.7, -0.35, -0.04], [-0.53, 5.72, 0.69], [0.59, 0.78, 5.52]]}, {"site": "Hf", "mean": 6.98, "tensor": [[6.8, 0, 1.14], [0, 6.39, 0], [0.44, 0, 7.74]]}, {"site": "O1", "mean": -2.61, "tensor": [[-3.73, 0, -1.05], [0, -1.68, 0], [-1.4, 0, -2.41]]}, {"site": "O2", "mean": -2.72, "tensor": [[-2.11, -0.67, 0.49], [-0.83, -3.16, 1.31], [0.7, 1.32, -2.9]]}, {"site": "O3", "mean": -3.09, "tensor": [[-2.44, 0.62, 0.3], [0.98, -3.46, -1.38], [0.81, -1.73, -3.38]]}, {"site": "O4", "mean": -3.31, "tensor": [[-4.68, -0.06, -2.11], [-0.08, -1.85, 0], [-2.09, 0.03, -3.39]]}, {"site": "O5", "mean": -2.85, "tensor": [[-2.84, 1.81, 1.33], [1.15, -3.41, -1.44], [0.44, -0.95, -2.31]]}], "infrared_active_frequencies_cm-1": [104, 109, 113, 115, 119, 120, 122, 123, 130, 135, 141, 142, 149, 151, 152, 212, 228, 228, 273, 280, 283, 327, 330, 346, 349, 360, 362, 402, 412, 413, 429, 458, 466, 525, 539, 552, 568, 577, 631, 637, 734, 850], "permittivity_that_each_adds": [3.81, 0.5, 0.04, 0.44, 0.89, 0.0, 0.07, 0.9, 1.68, 0.18, 0.0, 2.16, 1.88, 0.78, 0.36, 6.01, 2.98, 3.02, 0.0, 0.08, 0.02, 0.05, 2.3, 1.05, 1.79, 0.09, 0.9, 0.04, 0.0, 0.01, 0.02, 0.04, 0.0, 0.11, 0.33, 0.66, 0.29, 0.64, 0.07, 0.07, 0.11, 0.0], "other_optical_frequencies_cm-1": [], "highest_polar_longitudinal_frequency_cm-1": 850}, "structure": {"cell": {"a": 9.531, "b": 5.564, "c": 6.796, "beta": 90.85}, "sites": [["Sr", "2a", 0, 0, 0], ["Sr", "4c", 0.1678, 0.4987, 0.676], ["Cr", "4c", 0.1651, 0.4965, 0.159], ["Hf", "2b", 0, 0.9991, 0.5], ["O", "2a", 0, 0.5066, 0], ["O", "4c", 0.0831, 0.2533, 0.3213], ["O", "4c", 0.0843, 0.7372, 0.3237], ["O", "4c", 0.1772, 0.0004, 0.6743], ["O", "4c", 0.2483, 0.2617, 0.0014]], "relaxed_in": "r²SCAN+U (U = 1 eV on Cr)", "starting_structure": "a calculated one from the Alexandria database"}, "ground_state": {"method": "r²SCAN+U", "program": "dft", "energy_above_hull_meV_per_atom": 33, "magnetic_order": "antiferromagnetic"}, "notes_on_the_results": {"notes": ["Of the 34.4 that the ions add to the mean permittivity, 6.01 comes from the vibration at 212 cm⁻¹ (kinetic energy 50% O and 46% Hf), 3.81 from that at 104 cm⁻¹ (47% O and 44% Sr) and 3.02 from that at 228 cm⁻¹ (47% Hf and 46% O). The polar vibrations' mean frequency, weighted by what each adds and taken over inverse squares, is 168 cm⁻¹.", "The lowest optical vibration's kinetic energy is 47% O and 44% Sr, and the highest one's 96% O.", "Where the gap without exact exchange is narrow or closed, as it is here, HSE06's electronic permittivity can be far off.", "For comparison, the crystal was relaxed again and calculated wholly in PBEsol, with a U of 2.8 eV on Cr. Its volume there is 1.2% smaller. Its gap on the k-mesh is then 0.63 eV. That gives a mean electronic permittivity of 8.21 and a static one of 42.5, with the lowest vibration at 91 cm⁻¹. That relaxation, and any run in PBEsol with phonons or Berry phases, count in this record's times, but not in its values.", "The remaining notes are on the crystal's structure and ground state.", "The crystal's relaxation began in space group P-3m1 with 15 atoms in the primitive cell, and didn't keep that symmetry.", "In our tests on oxides of tetravalent or pentavalent Cr, so narrow a gap in r²SCAN with a U was typically a quarter of HSE06's. So it may be several times too narrow, though the only one that we could set against measurement was too wide."]}, "run_times": {"this_property": ["r²SCAN+U finite-difference Γ-point phonons with their ground state (30 atoms, 120 k-points, spin-polarised): 2.3 h on 16 vCPUs (AMD EPYC).", "r²SCAN+U single point with Berry-phase polarisation, 91 runs (30 atoms, 175 k-points, spin-polarised): 80 s to 5.0 min each on 16 vCPUs, summing to 3.8 h.", "HSE06 single point (30 atoms, 24 k-points, spin-polarised): 40 min on 16 vCPUs (AMD EPYC).", "HSE06 DFPT permittivity and Born charges with their ground state (30 atoms, 24 k-points, further k-points of its own for the field's response, spin-polarised): 58 min on 32 vCPUs (Intel Xeon).", "PBEsol+U single point, 3 runs (30 atoms, spin-polarised): from 21 s (24 k-points) to 87 s (192 k-points) on 16 vCPUs, summing to 2.2 min.", "PBEsol+U search for the lowest filling of the orbitals (30 atoms, 8 k-points, spin-polarised, light settings): 7.2 min on 4 vCPUs (Intel Xeon).", "PBEsol+U relaxation, 2 runs (30 atoms, spin-polarised): 46 s (120 k-points, 2 steps) and 68 s (64 k-points, 8 steps) on 16 vCPUs (AMD EPYC).", "PBEsol+U single point with band energies, 2 runs (30 atoms, 120 k-points, spin-polarised): 42 s (bands at 33 k-points) and 64 s (bands at 111 k-points) on 16 vCPUs (AMD EPYC).", "PBEsol+U DFPT Γ-point phonons, permittivity and Born charges with their ground state (30 atoms, 120 k-points, further k-points of its own for the field's response, spin-polarised): 87 min on 16 vCPUs (Intel Xeon).", "Together these used 163 vCPU-hours."]}}